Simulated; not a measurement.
{"formula": "GdPd2Si2", "space_group": "I4/mmm", "property": "optical response and colour of a metal", "method": {"name": "r²SCAN", "program": "dft", "known_error": "In our tests on 21 metals, its reflectance near 633 nm missed the measured one by 4 percentage points in the median, but by 19 to 28 in copper, TiN and AuAl₂, and in an earlier test by 38 in VN."}, "notes": ["The spectrum is that of independent particles, without local fields or spin–orbit coupling. The free electrons' damping isn't calculated, but taken as 0.1 eV. The transitions between bands are smeared by 0.1 eV, and their lifetimes, which would smooth peaks and dips, are left out.", "A reflectance is a flat surface's at normal incidence, and the colour is that of its mirror reflection in daylight. They and ε are means over polarisations. The film is free-standing and has that mean ε, and the sunlight is AM1.5G. The sphere is far smaller than the wavelength, and a value for a range is a mean over photon energy.", "These are the figures of the magnetic order that is given, and can change much with that order. The plasma energy and colour can be far off if the moments are false. r²SCAN misplaces the f levels of Gd, so the transitions from or to them are unreliable.", "The lowest plasmon is taken as the first energy at which ε₁ rises through zero with an ε₂ under 2, or under 5 if that zero is sharp. The strongest peak of energy loss can lie far higher. Over 8 eV ε₁ often grazes zero, so the plasmon can be many eV wide, and another zero could have counted. Its energy hasn't been tested against measurement.", "The remaining notes are on the crystal's structure and ground state.", "r²SCAN can choose the wrong magnetic order in a metal."], "caution": "The crystal's structure or ground state is in some doubt; see the notes after the results.", "structure": {"cell": {"a": 4.16, "c": 9.922}, "sites": [["Gd", "2a", 0, 0, 0], ["Pd", "4d", 0, 0.5, 0.25], ["Si", "4e", 0, 0, 0.3822]], "relaxed_in": "r²SCAN", "starting_structure": "a calculated one from the Materials Project"}, "values": {"unscreened_plasma_energy_of_free_electrons_eV": 5.0, "least_unscreened_plasma_energy_over_polarisations_eV": 4.14, "polarisation_of_plasmon_and_onset": "along c", "lowest_plasmon_eV": 15.16, "interband_onset_eV": null, "reflectance_percent": {"450 nm": 39, "550 nm": 52, "633 nm": 57, "650 nm": 58}, "permittivity_at_633_nm": {"ε1": -5.4, "ε2": 12}, "interband_ε2": {"0.5 eV": 41, "0.75 eV": 41, "1 eV": 29, "1.25 eV": 19, "1.5 eV": 14, "2 eV": 11, "3 eV": 7.6, "5 eV": 7.4}, "plasmonic_quality_−ε1/ε2_at_633_nm": 0.45, "colour_CIELAB": {"L*": 77, "a*": 1, "b*": 14, "C*": 14}, "sunlight_absorbed_by_an_opaque_piece_percent": 40, "daylight_through_a_10_nm_film_percent": 42, "width_of_hyperbolic_range_eV": 0.0, "absorption_of_a_small_sphere_in_water_um2_per_um3": {"400 to 700 nm": 26, "700 to 1350 nm": 6.1}, "mean_interband_ε2_from_800_to_2500_nm": 28}, "ground_state": {"method": "r²SCAN", "program": "dft", "energy_above_hull_meV_per_atom": 0, "magnetic_order": "antiferromagnetic"}, "notes_on_the_results": {"notes": ["The DFT code found the electrons' ground state again for the spectrum, with its own PAW datasets, at the structure that an earlier build had relaxed. The spectrum's ε₁ includes, at each photon energy, the part from the empty bands above those that are summed, and from the atoms' cores where their datasets allow that.", "The free electrons' plasma energy is 5.00 eV (4.3 across c and 6.2 along c). The plasmon is given for light polarised along c, where the crystal conducts best. That polarisation's ε₁ first rises through zero at 2.95 eV, but with an ε₂ of 4.3 that is too damped to count as a plasmon. With such a loss a zero counts only if its width is under a fifth of its energy, and this one's width is 1.05 eV. The lowest zero that is sharp, or has little loss, is the plasmon at 15.16 eV.", "For light polarised along c, the ε₂ of the transitions between bands is already over 1 at 0.3 eV, the lowest energy that is looked at, so no onset is given. A clear window, in which it stays under 1 just above the plasmon, is looked for only where the plasmon lies under 5 eV.", "At 633 nm, by axis, ε is −3.2 + 13i across c and −10 + 10i along c. Depending on the polarisation, it reflects 52% across c and 68% along c, a contrast of 16 points.", "Between 0.5 and 5 eV, a small sphere of it in water absorbs with its most prominent peak at 2.69 eV, where its cross-section for each volume is 35 μm² per μm³ and ε is −2.4 + 4.4i for the polarisation that absorbs most. By 5 eV that cross-section has risen further, to 50. The sphere's plasmon needs ε₁ near −3.5 and a small ε₂.", "From 2.27 eV to 2.95 eV, ε₁ is negative for one polarisation and positive for another, and that is the widest of several such stretches. But to count as hyperbolic it has to be larger in size than ε₂ in both, and no such range is 0.05 eV wide. Within that stretch it comes nearest at 2.83 eV, where ε is 2.1 + 9.7i across c and −1.0 + 4.2i along c.", "The remaining notes are on the crystal's structure and ground state.", "Learned potentials relaxed some other structures of this formula and put them higher, and DFT didn't calculate them, so one may still be lower."]}, "run_times": {"this_property": ["r²SCAN single point with independent-particle optics (10 atoms, 576 k-points, 98 empty bands, k·p interpolation between 288 of the k-points, spin-polarised): 2.4 min on 16 vCPUs (Intel Xeon)."]}}